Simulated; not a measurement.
{"formula": "Eu3Sb4S9", "space_group": "Pnma", "property": "relaxed structure and ground state", "method": {"name": "PBE", "program": "dft", "in_general": "The crystal is relaxed with density functional theory in a plane-wave PAW code, using PBE, a GGA functional, with spin. DFT starts from a learned potential's guess (PET-MAD or PET-OMat) where that lies near the starting structure, and from the starting structure too where the guess goes far. A few collinear magnetic orders are tried wherever a moment survives, and the relaxation keeps the starting symmetry unless such an order lowers it. All this is at 0 K, for perfectly ordered crystals, without zero-point energy, spin–orbit coupling, a Hubbard U or long-range dispersion forces.", "caveats": ["The ground state's runs didn't search the filling of the open d or f shell, so a state of lower energy, perhaps with a gap, may have been missed."]}, "caution": "Some of these results are doubtful; see the notes after them.", "values": {"volume_Å3_per_atom": 24.93, "density_g_per_cm3": 5.13, "formation_energy_eV_per_atom": -0.983, "band_gap_eV": 0.0, "magnetic_order": "ferromagnetic", "net_spin_moment_μB_per_formula_unit": 20.58, "largest_atomic_spin_moment_μB": 6.73}, "structure": {"cell": {"a": 16.37, "b": 4.049, "c": 24.078}, "sites": [["Eu", "4c", 0.0505, 0.25, 0.2309], ["Eu", "4c", 0.1198, 0.25, 0.0552], ["Eu", "4c", 0.3205, 0.25, 0.1798], ["Sb", "4c", 0.096, 0.25, 0.8952], ["Sb", "4c", 0.1673, 0.25, 0.5117], ["Sb", "4c", 0.2628, 0.25, 0.8241], ["Sb", "4c", 0.4781, 0.25, 0.8881], ["S", "4c", 0.0469, 0.25, 0.7036], ["S", "4c", 0.1302, 0.25, 0.3432], ["S", "4c", 0.2544, 0.25, 0.5953], ["S", "4c", 0.2556, 0.25, 0.9696], ["S", "4c", 0.301, 0.25, 0.7251], ["S", "4c", 0.36, 0.25, 0.3072], ["S", "4c", 0.4317, 0.25, 0.0771], ["S", "4c", 0.4371, 0.25, 0.4647], ["S", "4c", 0.4518, 0.25, 0.6371]], "relaxed_in": "PBE", "starting_structure": "a measured one from the Crystallography Open Database", "before_relaxation": {"space_group": "Pnma", "cell": {"a": 16.495, "b": 4.031, "c": 23.843}, "sites": [["Eu", "4c", 0.057, 0.25, 0.2335], ["Eu", "4c", 0.1222, 0.25, 0.0543], ["Eu", "4c", 0.3259, 0.25, 0.1731], ["Sb", "4c", 0.0879, 0.25, 0.8936], ["Sb", "4c", 0.1681, 0.25, 0.5052], ["Sb", "4c", 0.2542, 0.25, 0.8208], ["Sb", "4c", 0.4714, 0.25, 0.894], ["S", "4c", 0.0394, 0.25, 0.6956], ["S", "4c", 0.1372, 0.25, 0.3486], ["S", "4c", 0.2498, 0.25, 0.59], ["S", "4c", 0.2533, 0.25, 0.9647], ["S", "4c", 0.2971, 0.25, 0.7237], ["S", "4c", 0.3653, 0.25, 0.3006], ["S", "4c", 0.4369, 0.25, 0.0672], ["S", "4c", 0.4384, 0.25, 0.4635], ["S", "4c", 0.4481, 0.25, 0.6381]]}}, "measured": ["Measured at an unlisted temperature: a = 16.495 Å, b = 4.031 Å and c = 23.843 Å (Lemoine et al., Acta Crystallographica B 37, 1281, 1981; COD 2107038). The relaxed volume is 0.7% larger. In the measured cell, the relaxed fractional coordinates put every atom within 0.26 Å of its measured place."], "notes_on_the_results": {"notes": ["Relaxed Eu₃Sb₄S₉: space group Pnma, 64 atoms in the primitive cell, 24.93 Å³ per atom, 5.13 g/cm³", "Neighbours: Eu1, Eu2 and Eu3 have 8 S at 3.00 to 3.25 Å. Sb1 has 6 S (3 at 2.49 to 2.68 and 3 at 3.02 to 3.17 Å) and 1 Sb at 3.22 Å. Sb2 has 5 S (1 at 2.47, 2 at 2.59 and 2 at 3.03 Å). Sb3 has 5 S (1 at 2.47, 2 at 2.72 and 2 at 2.88 Å) and 1 Sb at 3.22 Å. Sb4 has 5 S (1 at 2.48, 2 at 2.64 and 2 at 2.90 Å) [SbS₅ square pyramid]. S1, S3, S5 and S9 have 1 Sb at 2.47 to 2.49 Å and 4 Eu at 3.02 to 3.17 Å. S2 has 4 Sb (2 at 2.72 and 2 at 2.90 Å) and 1 Eu at 3.00 Å. S4 has 3 Sb (2 at 2.59 and 1 at 3.17 Å, the nearest two 103° apart) and 1 Eu at 3.03 Å. S6 has 4 Sb (2 at 2.88 and 2 at 3.02 Å) and 2 Eu at 3.14 and 3.25 Å. S7 has 4 Sb (2 at 2.64 and 2 at 3.03 Å, the nearest two 100° apart) and 1 Eu at 3.07 Å. S8 has 2 Sb at 2.68 Å (98° apart) and 3 Eu (1 at 3.03 and 2 at 3.12 Å). The shortest Eu–Sb distance is 3.87 Å.", "DFT ends in this structure both from the starting structure and from a learned potential's guess.", "Formation energy: −0.983 eV per atom, from bcc Eu (space group Im-3m, antiferromagnetic in PBE), rhombohedral Sb (space group R-3m) and orthorhombic S₈ (space group Fddd).", "Magnetism: undecided, since the lowest states are too close to rank with confidence. One has opposed spins and no net moment, and the results here are for another, which is ferromagnetic, with a net moment of 20.58 μB per formula unit (μ₀M = 0.601 T). The pairs that S bridges at over 140° are Eu–S–Eu at 5.93 to 6.12 Å (155 to 161°). The moments within atomic spheres, whose radii are about 0.4 of each atom's shortest bond and so grow with it, are Eu1 6.73, Eu2 6.73, Eu3 6.72, S1 −0.03, S3 −0.03, S9 −0.03 μB.", "This is the lowest state found from 55 collinear starts. On the structure relaxed from parallel spins, rougher runs with fewer k-points give the states these energies in meV per Eu, by the share of pairs that are opposed: parallel, 0; none of Eu1–Eu1 at 4.05 Å, none of Eu1–Eu3 at 4.34 Å, none of Eu1–Eu2 at 4.38 Å, all of Eu2–Eu2 at 5.15 Å, none of Eu1–Eu3 at 5.93 Å, none of Eu1–Eu2 at 5.96 Å and none of Eu2–Eu3 at 6.01 Å, +0.9; none of Eu1–Eu1 at 4.05 Å, half of Eu1–Eu3 at 4.34 Å, none of Eu1–Eu2 at 4.38 Å, half of Eu2–Eu2 at 5.15 Å, half of Eu1–Eu3 at 5.93 Å, none of Eu1–Eu2 at 5.96 Å and none of Eu2–Eu3 at 6.01 Å, +1.6; all of Eu1–Eu1 at 4.05 Å, none of Eu1–Eu3 at 4.34 Å, none of Eu1–Eu2 at 4.38 Å, half of Eu2–Eu2 at 5.15 Å, all of Eu1–Eu3 at 5.93 Å, all of Eu1–Eu2 at 5.96 Å and all of Eu2–Eu3 at 6.01 Å, +9.0. With the full k-points, and relaxed only where that promised a gain, the best other state lies 0.8 meV per Eu higher. The list leaves out further states, from +2.2 up.", "Band gap (PBE): none, as the valence and conduction bands overlap, by at least 0.37 eV. The density of states at the Fermi level, averaged over about 0.1 eV, is 0.77 per eV per atom. Its spin polarisation is 93%, in favour of the majority spin. But PBE puts europium's filled 4f states too high, which often closes a gap, and makes what is said of the two spins unreliable. The electrons here nearly fill whole bands, so the real crystal may well be a semiconductor."], "on_the_method": {"caveats": ["The density of states at the Fermi level, averaged over about 0.1 eV, is 0.77 per eV per atom. Its spin polarisation is 93%, in favour of the majority spin. But PBE puts europium's filled 4f states too high, which often closes a gap, and makes what is said of the two spins unreliable."]}}, "run_times": {"this_calculation": ["The learned potential PET-OMat, first guess at the structure, which DFT may not use (64 atoms): 12 s on 4 vCPUs (AMD EPYC).", "PBE single point, 60 runs (spin-polarised): from 38 s (64 atoms, 24 k-points, light settings) to 5.3 min (64 atoms, 72 k-points) on 16 vCPUs, summing to 99 min.", "PBE relaxation, 2 runs (64 atoms, spin-polarised, 10 steps): 2.0 min (10 k-points) and 3.3 min (28 k-points) on 16 vCPUs (AMD EPYC).", "PBE single point with band energies (64 atoms, 72 k-points, bands at 57 k-points, spin-polarised): 4.7 min on 16 vCPUs (Intel Xeon).", "Together these used 29 vCPU-hours."]}}